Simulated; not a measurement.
{"formula": "CuZn2AlSe4", "space_group": "I-42m", "property": "point defect", "of": {"defect": "Zn on Cu's site"}, "method": {"name": "HSE06 supercell at one k-point, with the atoms held where r²SCAN left them after a search in PBEsol, and corrected for its size", "program": "VASP 6.6.1, with our DFT code for the band gap and the permittivities, and pydefect 0.10.1 for the correction", "known_error": "This sort of defect wasn't checked systematically, but donors' levels deeper than 0.1 eV were 0.3 eV from measured ones on average, and anion vacancies' 0.5 eV."}, "notes": ["Charges from +1 to −1 were calculated, in a supercell of 48 atoms whose images lie 10.5 Å apart. There, at one mean-value k-point, away from Γ, VASP relaxed ten defect structures with PBEsol, and then, with r²SCAN, the best at each charge that the defect held. A relaxation stops, often at its first step in the second functional, once it is predicted to gain under 4 meV more in the first or 8 meV in the second, and that gain is counted. One that runs out of steps may have up to 50 meV left. The size correction (after Kumagai and Oba) uses a static permittivity of 9.3.", "Only the nearest neighbours are listed, so longer bonds may be left out.", "A shallow level's depth isn't the hybrid's own, since the model takes its mass and permittivity from the study in r²SCAN.", "The remaining notes are on the crystal's structure and ground state.", "r²SCAN puts Cu's and Ag's filled d levels too high, so such a compound's gap is typically 0.6 to 1.1 eV too narrow, and can close."], "structure": {"cell": {"a": 5.633, "c": 11.182}, "sites": [["Cu", "2a", 0, 0, 0], ["Zn", "4d", 0, 0.5, 0.25], ["Al", "2b", 0, 0, 0.5], ["Se", "8i", 0.2485, 0.2485, 0.3781]], "relaxed_in": "r²SCAN", "starting_structure": "a calculated one, made by putting other elements into a structure from the Materials Project or the Crystallography Open Database and relaxing it with the learned potential PET-OMat"}, "values": {"host_band_gap_eV": 2.24, "stable_charges": [1, 0], "transition_levels": [{"charges": "+1/0", "above_valence_band_eV": 2.21, "below_conduction_band_eV": 0.02, "kind": "shallow donor"}]}, "ground_state": {"method": "r²SCAN", "program": "our DFT code", "energy_above_hull_meV_per_atom": 0, "magnetic_order": "none"}, "notes_on_the_results": {"notes": ["VASP then ran HSE06 on two of the defect's structures and on the perfect cell, with the atoms held. Those are the states that were stable in r²SCAN or might become so, and the hybrid hasn't tested any other charge. The valence-band top is the perfect cell's highest level, moved by r²SCAN's step from its k-point to the true top, and the gap of 2.2 eV is HSE06's by our DFT code.", "As the Fermi level rises through the gap, the defect's charge goes from +1 to 0. (+1/0) is shallow: no deeper state of its electron was found, and a hydrogen-like model with a calculated band mass of 0.15 free-electron masses binds it by roughly 0.024 eV. No negative state was found to be stable in the gap.", "Counting from the valence-band top, the study from r²SCAN's energies, in the same gap, has (+1/0) shallow, about 0.024 eV from the conduction-band bottom by a hydrogen-like model.", "At a charge of +1, it has 4 Se at 2.46 Å, where Cu had 4 Se at 2.42 Å."]}, "run_times": {"this_property": ["Our DFT code, r²SCAN single point (8 atoms, 75 k-points): 11 s on 4 vCPUs (AMD EPYC).", "Our DFT code, HSE06 single point (8 atoms, 75 k-points): 30 s on 16 vCPUs (AMD EPYC).", "Our DFT code, r²SCAN single point with band energies (8 atoms, 5×5×5 k-mesh, bands at 4 k-points): 12 s on 4 vCPUs (AMD EPYC).", "Our DFT code, r²SCAN DFPT Γ-point phonons, permittivity and Born charges with their ground state (8 atoms, 147 k-points, further k-points of its own for the field's response): 46 s on 16 vCPUs (AMD EPYC).", "pydefect, finite-size charge corrections, 10 runs: 2 to 3 s each on 4 vCPUs (AMD EPYC), summing to 24 s.", "Its runs, timed or not, include those on the perfect crystal, and the semilocal search for the defect's structures."]}}